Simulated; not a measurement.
{"formula": "Cu4Au4Sn", "space_group": "I4/m", "property": "optical response and colour of a metal", "method": {"name": "r²SCAN", "program": "dft", "known_error": "In our tests on 21 metals, its reflectance near 633 nm missed the measured one by 4 percentage points in the median, but by 19 to 28 in copper, TiN and AuAl₂, and in an earlier test by 38 in VN."}, "notes": ["The spectrum is that of independent particles, without local fields or spin–orbit coupling. The free electrons' damping isn't calculated, but taken as 0.1 eV. The transitions between bands are smeared by 0.1 eV, and their lifetimes, which would smooth peaks and dips, are left out.", "A reflectance is a flat surface's at normal incidence, and the colour is that of its mirror reflection in daylight. They and ε are means over polarisations. The film is free-standing and has that mean ε, and the sunlight is AM1.5G. The sphere is far smaller than the wavelength, and a value for a range is a mean over photon energy.", "r²SCAN puts the filled d bands of Cu and Au too high, so any transitions from them begin too low, in a true metal by some tenths of an eV.", "The lowest plasmon is taken as the first energy at which ε₁ rises through zero with an ε₂ under 2, or under 5 if that zero is sharp."], "values": {"unscreened_plasma_energy_of_free_electrons_eV": 6.54, "least_unscreened_plasma_energy_over_polarisations_eV": 6.07, "polarisation_of_plasmon_and_onset": "along c", "lowest_plasmon_eV": null, "interband_onset_eV": null, "reflectance_percent": {"450 nm": 60, "550 nm": 63, "633 nm": 70, "650 nm": 72}, "permittivity_at_633_nm": {"ε1": -12, "ε2": 12}, "interband_ε2": {"0.5 eV": 138, "0.75 eV": 64, "1 eV": 32, "1.25 eV": 22, "1.5 eV": 15, "2 eV": 12, "3 eV": 9.3, "5 eV": 5.0}, "plasmonic_quality_−ε1/ε2_at_633_nm": 0.99, "colour_CIELAB": {"L*": 84, "a*": 2, "b*": 4, "C*": 4}, "sunlight_absorbed_by_an_opaque_piece_percent": 25, "daylight_through_a_10_nm_film_percent": 30, "width_of_hyperbolic_range_eV": 0.0, "absorption_of_a_small_sphere_in_water_um2_per_um3": {"400 to 700 nm": 20, "700 to 1350 nm": 2.5}, "mean_interband_ε2_from_800_to_2500_nm": 46}, "structure": {"cell": {"a": 8.054, "c": 4.382}, "sites": [["Cu", "8h", 0.0424, 0.36, 0], ["Au", "8h", 0.2863, 0.636, 0], ["Sn", "2a", 0, 0, 0]], "relaxed_in": "r²SCAN", "starting_structure": "a calculated one from the Alexandria database"}, "ground_state": {"method": "r²SCAN", "program": "dft", "energy_above_hull_meV_per_atom": 86, "magnetic_order": "none"}, "notes_on_the_results": {"notes": ["The free electrons' plasma energy is 6.54 eV (6.1 across c and 7.4 along c). The plasmon is given for light polarised along c, where the crystal conducts best. That polarisation's ε₁ first rises through zero at 10.36 eV, but with an ε₂ of 2.0 that is too damped to count as a plasmon. With such a loss a zero counts only if its width is under a fifth of its energy, and this one's width is 4.49 eV. That polarisation has no plasmon up to 23 eV.", "For light polarised along c, the ε₂ of the transitions between bands is already over 1 at 0.3 eV, the lowest energy that is looked at, so no onset is given.", "At 633 nm, depending on the polarisation, it reflects 71% across c and 68% along c, a contrast of 3 points.", "The absorption of a small sphere of it in water has no strong, clear peak between 0.5 and 5 eV, but rises to 98 μm² per μm³ by 5 eV. The sphere's plasmon needs ε₁ near −3.5 and a small ε₂."]}, "run_times": {"this_property": ["r²SCAN single point with independent-particle optics (9 atoms, 500 k-points, 250-point k-mesh for the optics, 130 bands, k·p interpolation between the k-points): 2.4 min on 4 vCPUs (Intel Xeon)."]}}